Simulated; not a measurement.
{"material": "amorphous SiO₂/largely crystalline HfO₂ with an oxide layer of 50% V and 50% W", "family": "dipole layers between amorphous silica and largely crystalline hafnia", "design": {"dopant": "V", "codopant": "W", "share": 50}, "added_cations_1e14_per_cm2": {"V": 3.63, "W": 3.63}, "method": "Learned potentials made this structure. NEP89 quenched the two films, and PET-MAD relaxed them, and then, with every mass set to 25 u, melted the middle of the stack at 5000 K, held it at 3200 K for 4.5 ps, cooled it to 1400 K in 9 ps and then to 100 K, and relaxed it. r²SCAN at 500 eV (PAW, Γ point, dipole correction) then relaxed it for up to 12 steps, towards 0.12 eV/Å. Atoms tagged 0 stayed where the potentials put them, and those tagged 2 moved as one body. The undoped stacks' and crystalline oxides' values were calculated beforehand in the DFT code, with the same PAW files. A threshold shift is the vacuum step of a blank, which is the same stack with a layer of HfO₂, less this stack's. Each film's order is measured by the strongest Bragg peak of its outermost 12 cations, which is 1 in a perfect crystal. With only that many atoms, even a glass has a sizeable peak by chance. They are mostly atoms that are held during the melt, so either film can be less ordered nearer the layer. A cell counts only if a chain of bonds to oxygen joins the silica to the hafnia. By our own rule, a bond is within 1.25 times the sum of two covalent radii, or 3.1 Å for Ag, Cd, Hg, Tl, Pb, Bi and Po. This test wasn't applied to the blank's cells, or to those of the check against measurements.", "check_against_measurements": "This method missed its check: for six elements, differences between mean shifts were 0.32 V off, where 0.25 was allowed and predicting no change gives 0.44. That supports a large change's direction, and not its size. The other quantities are unchecked. No measured shift was compared for V. No measured shift was compared for W.", "limits": "There is no silicon channel, gate metal or fixed charge, and the layer was put at the interface by hand. The potentials have no explicit long-range electrostatics. PET-MAD's energies favour large dipoles more than r²SCAN's do, so it probably exaggerates differences between layers. The slab's free faces can set its gap. The melt's height is fixed by an assumed volume for each oxide, which the added thickness mostly repeats.", "zero_of_the_shifts": "The blank only adds HfO₂ to HfO₂, which should shift nothing, yet its vacuum step lies 0.26 ± 0.05 V from that of the stack with no layer, for an unknown cause. So the zero of these shifts is unsure by about that much, and those from the blank were mostly more negative than the measured ones. This layer's mean shift is negative from the blank and positive from the stack with no layer, so the calculation doesn't show which way it moves a threshold.", "threshold_shift_of_all_cells_V": {"mean": -0.227, "standard_error": 0.069, "cells": 107, "mean_from_the_stack_with_no_layer": 0.031}, "r2SCAN": {"vacuum_step_hafnia_less_silica_eV": -1.717, "slab_gap_eV": 2.627, "highest_filled_state_shares": {"O": 0.96, "Si": 0.0, "Hf": 0.02, "W": 0.01, "V": 0.01}, "lowest_empty_state_shares": {"O": 0.26, "Si": 0.0, "Hf": 0.04, "W": 0.0, "V": 0.7}, "threshold_shift_V": -0.14, "largest_force_left_eV_per_angstrom": 0.107, "dopants": {"V": {"effective_coordination_number": 3.87, "oxygen_bond_angstrom": 1.741, "share_of_its_oxygens_on_Si": 0.22, "share_of_its_oxygens_on_Hf": 0.56}, "W": {"effective_coordination_number": 4.42, "oxygen_bond_angstrom": 1.821, "share_of_its_oxygens_on_Si": 0.17, "share_of_its_oxygens_on_Hf": 0.61}}, "strongest_Bragg_peak_of_the_outermost": {"Hf": 1.0, "Si": 0.59}, "fewest_bonds_to_cut_to_part_the_films": 4, "Si_O_Si_bridges": 44, "oxygens_on_one_Si": 8, "O_O_bonds": 0}, "structure_from_the_learned_potentials": {"cell_angstrom": [10.5, 10.5, 31.0], "elements": "O O Si O Si O O O O O Si Si O O O O O O O Si O O Si O O O O O Si O O O O Si O Si O Si O O Si O O O Si O O O Si O Si Si Si Si Si O O O O O O O O O Si Si Si Si O Si O Si Hf O O O Hf Hf O O O O O O Hf Hf O O O O O O O O O O O O O O O Hf Hf O O Hf Hf O O Hf Hf O O O Hf O O Hf Hf Hf O Hf O O O O O Hf O O Hf Hf O Hf O O O O Hf Hf O O Hf Hf O W O W O V O O O O W O O O O O O O O O O V V W O O V O O O", "tags": "000100110111100000111011001101010000010101100100101111111100111110000000112212212121222121111221222222112111122221221122112121122211211112121112111111111111111111111111111111", "positions_angstrom": [[3.497, 2.172, 6.542], [4.709, 10.22, 8.87], [0.591, 2.062, 8.904], [7.495, 2.615, 9.682], [2.102, 1.363, 6.553], [1.678, 7.81, 5.445], [0.961, 2.104, 10.491], [2.94, 3.56, 11.696], [9.574, 1.588, 8.561], [8.572, 0.514, 10.795], [6.814, 4.04, 10.042], [9.113, 5.424, 11.747], [5.476, 3.832, 10.958], [1.025, 2.388, 5.887], [9.637, 4.157, 6.636], [4.038, 8.484, 6.097], [7.383, 0.137, 8.512], [5.687, 0.768, 6.702], [4.59, 7.799, 11.136], [4.112, 4.606, 11.39], [10.097, 5.945, 10.545], [10.448, 8.305, 9.178], [4.73, 0.983, 9.906], [7.771, 4.946, 10.962], [1.365, 6.654, 7.825], [8.922, 6.267, 8.256], [8.169, 7.793, 10.385], [2.274, 7.796, 10.109], [2.509, 8.99, 6.203], [7.52, 9.372, 12.438], [2.26, 10.498, 5.677], [3.382, 1.15, 10.756], [4.19, 7.248, 8.473], [8.236, 1.189, 9.38], [9.948, 6.637, 5.91], [6.011, 10.142, 7.844], [7.526, 5.428, 6.216], [3.72, 7.094, 9.985], [5.747, 3.474, 6.617], [7.709, 2.273, 18.563], [4.978, 2.168, 7.157], [8.959, 6.809, 12.628], [9.42, 4.118, 12.668], [4.911, 2.234, 8.8], [9.001, 5.64, 6.764], [6.554, 6.988, 12.514], [5.216, 6.1, 6.577], [1.629, 1.094, 8.101], [1.02, 1.806, 14.285], [0.963, 3.523, 8.264], [4.974, 7.149, 12.582], [9.411, 7.09, 9.562], [4.708, 8.788, 15.241], [2.281, 2.108, 11.46], [7.823, 7.818, 11.995], [3.623, 5.497, 10.143], [4.621, 8.214, 13.738], [1.906, 1.618, 12.948], [6.573, 4.87, 8.67], [2.074, 9.091, 7.755], [7.402, 1.616, 12.844], [5.921, 0.632, 10.981], [9.963, 1.644, 13.726], [3.408, 8.22, 16.054], [7.305, 0.361, 11.805], [6.244, 4.941, 7.063], [4.938, 7.596, 7.105], [1.471, 7.997, 8.751], [6.199, 8.6, 7.377], [1.042, 6.544, 6.226], [1.518, 5.007, 5.942], [0.704, 3.779, 6.662], [9.787, 8.748, 21.461], [1.056, 10.21, 21.9], [6.323, 6.433, 23.74], [9.823, 3.91, 23.55], [6.328, 3.747, 21.48], [8.073, 5.318, 24.032], [8.068, 9.197, 25.486], [6.353, 0.138, 20.206], [6.323, 3.909, 23.548], [8.064, 5.01, 21.921], [2.822, 6.433, 23.742], [4.616, 7.666, 21.614], [4.572, 5.319, 24.032], [1.071, 0.07, 24.018], [8.076, 6.758, 25.552], [7.747, 9.742, 18.204], [9.822, 1.19, 23.732], [1.127, 5.565, 18.637], [10.104, 8.894, 16.521], [9.596, 4.731, 19.9], [4.502, 4.987, 21.884], [4.57, 9.198, 25.49], [4.572, 6.758, 25.555], [7.897, 2.46, 21.336], [6.32, 9.161, 23.537], [4.57, 3.944, 25.501], [9.822, 6.436, 23.73], [4.57, 1.502, 25.547], [9.823, 9.164, 23.535], [6.323, 7.908, 25.123], [4.548, 6.263, 20.083], [4.536, 10.218, 21.922], [2.822, 9.159, 23.536], [8.199, 6.095, 20.03], [9.811, 3.463, 21.383], [4.741, 2.416, 21.383], [8.123, 10.202, 21.906], [1.071, 5.318, 24.031], [9.823, 7.906, 25.117], [1.073, 3.944, 25.503], [1.072, 1.502, 25.549], [1.189, 4.994, 21.527], [2.822, 7.907, 25.123], [2.821, 1.185, 23.731], [9.295, 1.108, 16.639], [4.447, 0.728, 20.071], [9.822, 2.652, 25.13], [6.322, 2.651, 25.128], [3.475, 1.785, 16.696], [1.052, 0.806, 20.19], [8.071, 3.944, 25.505], [1.703, 5.968, 16.025], [2.82, 3.909, 23.547], [9.33, 4.033, 17.003], [2.848, 9.947, 20.0], [4.57, 0.069, 24.016], [1.067, 6.757, 25.552], [6.322, 1.186, 23.734], [8.252, 0.879, 19.941], [2.909, 3.488, 21.421], [8.072, 1.502, 25.551], [2.763, 8.653, 21.519], [1.152, 2.461, 21.697], [1.081, 3.173, 15.124], [10.011, 7.232, 19.922], [1.071, 9.197, 25.489], [0.72, 4.31, 16.747], [8.072, 0.072, 24.017], [0.995, 7.681, 21.807], [4.751, 10.397, 15.244], [6.301, 9.025, 21.467], [2.822, 2.651, 25.126], [9.822, 10.029, 19.954], [0.154, 0.013, 16.66], [6.723, 4.217, 17.17], [6.616, 8.465, 17.918], [1.482, 2.942, 17.976], [7.785, 3.064, 17.037], [4.919, 2.162, 18.602], [2.607, 7.006, 20.13], [5.091, 10.122, 17.92], [1.089, 0.234, 18.171], [3.315, 3.056, 18.154], [4.565, 5.937, 15.236], [6.333, 5.174, 19.986], [5.772, 8.105, 19.543], [3.486, 4.387, 19.613], [1.238, 0.472, 15.19], [6.051, 8.333, 16.134], [7.922, 7.708, 21.277], [3.454, 4.402, 17.008], [4.364, 6.562, 18.028], [4.318, 5.655, 12.62], [5.0, 0.888, 16.716], [0.966, 6.221, 20.149], [3.452, 6.369, 16.443], [2.756, 2.0, 19.85], [6.395, 1.696, 16.363], [8.647, 2.702, 13.494], [8.066, 3.18, 14.913], [9.96, 2.028, 19.949], [7.649, 7.023, 18.168]]}, "structure_after_r2SCAN": {"cell_angstrom": [10.5, 10.5, 31.0], "elements": "O O Si O Si O O O O O Si Si O O O O O O O Si O O Si O O O O O Si O O O O Si O Si O Si O O Si O O O Si O O O Si O Si Si Si Si Si O O O O O O O O O Si Si Si Si O Si O Si Hf O O O Hf Hf O O O O O O Hf Hf O O O O O O O O O O O O O O O Hf Hf O O Hf Hf O O Hf Hf O O O Hf O O Hf Hf Hf O Hf O O O O O Hf O O Hf Hf O Hf O O O O Hf Hf O O Hf Hf O W O W O V O O O O W O O O O O O O O O O V V W O O V O O O", "tags": "000100110111100000111011001101010000010101100100101111111100111110000000112212212121222121111221222222112111122221221122112121122211211112121112111111111111111111111111111111", "positions_angstrom": [[3.497, 2.172, 6.542], [4.709, 10.22, 8.87], [0.591, 2.062, 8.904], [7.498, 2.608, 9.673], [2.102, 1.363, 6.553], [1.678, 7.81, 5.445], [0.953, 2.072, 10.492], [2.923, 3.502, 11.664], [9.574, 1.588, 8.561], [8.572, 0.504, 10.791], [6.814, 4.026, 10.032], [9.108, 5.385, 11.761], [5.466, 3.779, 10.914], [1.025, 2.388, 5.887], [9.637, 4.157, 6.636], [4.038, 8.484, 6.097], [7.383, 0.137, 8.512], [5.687, 0.768, 6.702], [4.565, 7.729, 11.166], [4.097, 4.534, 11.345], [10.09, 5.916, 10.554], [10.448, 8.305, 9.178], [4.74, 0.979, 9.899], [7.764, 4.916, 10.976], [1.365, 6.654, 7.825], [8.922, 6.267, 8.256], [8.178, 7.768, 10.387], [2.273, 7.773, 10.105], [2.509, 8.99, 6.203], [7.52, 9.341, 12.431], [2.26, 10.498, 5.677], [3.384, 1.106, 10.731], [4.19, 7.248, 8.473], [8.236, 1.189, 9.38], [9.948, 6.637, 5.91], [6.011, 10.142, 7.844], [7.526, 5.428, 6.216], [3.71, 7.061, 9.979], [5.747, 3.474, 6.617], [7.786, 1.76, 18.643], [4.978, 2.168, 7.157], [8.96, 6.777, 12.638], [9.398, 4.07, 12.693], [4.911, 2.234, 8.8], [9.001, 5.64, 6.764], [6.563, 6.943, 12.486], [5.216, 6.1, 6.577], [1.629, 1.094, 8.101], [1.059, 1.599, 14.25], [0.963, 3.523, 8.264], [4.98, 7.023, 12.572], [9.424, 7.073, 9.567], [4.734, 8.401, 15.36], [2.28, 2.044, 11.442], [7.832, 7.786, 11.992], [3.607, 5.464, 10.126], [4.588, 7.921, 13.837], [1.96, 1.497, 12.921], [6.573, 4.87, 8.67], [2.074, 9.091, 7.755], [7.427, 1.565, 12.869], [5.93, 0.627, 10.981], [10.013, 1.517, 13.641], [3.455, 7.815, 16.184], [7.311, 0.33, 11.801], [6.244, 4.941, 7.063], [4.938, 7.596, 7.105], [1.471, 7.997, 8.751], [6.199, 8.6, 7.377], [1.042, 6.544, 6.226], [1.518, 5.007, 5.942], [0.704, 3.779, 6.662], [9.83, 8.088, 21.448], [1.112, 9.473, 21.901], [6.385, 5.653, 23.754], [9.885, 3.13, 23.565], [6.393, 3.051, 21.485], [8.135, 4.538, 24.047], [8.13, 8.417, 25.5], [6.426, -0.419, 20.297], [6.385, 3.129, 23.563], [8.113, 4.308, 21.929], [2.884, 5.652, 23.756], [4.725, 6.971, 21.615], [4.634, 4.539, 24.046], [1.133, -0.71, 24.032], [8.138, 5.978, 25.567], [7.809, 9.197, 18.237], [9.884, 0.41, 23.746], [1.22, 5.014, 18.723], [10.084, 8.626, 16.269], [9.798, 4.169, 20.056], [4.576, 4.263, 21.906], [4.632, 8.418, 25.504], [4.634, 5.977, 25.57], [7.991, 1.783, 21.376], [6.382, 8.381, 23.551], [4.632, 3.164, 25.516], [9.884, 5.655, 23.745], [4.632, 0.722, 25.561], [9.885, 8.384, 23.549], [6.385, 7.128, 25.137], [4.605, 5.59, 20.09], [4.561, 9.503, 21.899], [2.884, 8.379, 23.55], [8.262, 5.428, 20.069], [9.917, 2.76, 21.43], [4.807, 1.726, 21.333], [8.202, 9.489, 21.922], [1.133, 4.538, 24.045], [9.885, 7.126, 25.132], [1.135, 3.164, 25.517], [1.134, 0.722, 25.563], [1.275, 4.288, 21.645], [2.884, 7.127, 25.138], [2.883, 0.405, 23.745], [9.376, 0.824, 16.663], [4.51, 0.052, 19.981], [9.884, 1.871, 25.145], [6.384, 1.871, 25.143], [3.617, 1.478, 16.565], [1.122, 0.116, 20.188], [8.133, 3.164, 25.519], [1.638, 5.682, 16.122], [2.882, 3.128, 23.562], [9.423, 3.62, 17.195], [2.888, 9.276, 19.991], [4.632, -0.711, 24.031], [1.129, 5.977, 25.567], [6.384, 0.405, 23.749], [8.319, 0.264, 19.929], [2.998, 2.786, 21.426], [8.134, 0.722, 25.565], [2.844, 7.957, 21.514], [1.252, 1.728, 21.705], [1.126, 2.918, 15.15], [10.035, 6.601, 19.925], [1.133, 8.417, 25.503], [0.809, 3.942, 16.846], [8.134, -0.708, 24.032], [1.024, 6.955, 21.778], [4.819, 10.0, 15.379], [6.354, 8.391, 21.478], [2.884, 1.871, 25.141], [9.89, 9.387, 19.951], [0.207, -0.311, 16.576], [6.813, 3.714, 17.242], [6.682, 7.906, 17.951], [1.463, 2.351, 17.955], [7.929, 2.601, 17.133], [4.921, 1.596, 18.562], [2.688, 6.281, 20.251], [5.168, 9.667, 17.985], [1.135, -0.329, 18.113], [3.271, 2.506, 18.116], [4.432, 5.451, 15.257], [6.401, 4.519, 20.011], [5.785, 7.616, 19.531], [3.555, 3.74, 19.63], [1.273, 0.24, 15.119], [6.083, 7.845, 16.172], [7.942, 7.027, 21.265], [3.227, 3.984, 17.087], [4.416, 6.02, 18.065], [4.35, 5.533, 12.596], [5.132, 0.518, 16.818], [0.961, 5.552, 20.282], [3.414, 5.954, 16.514], [2.801, 1.35, 19.776], [6.555, 1.22, 16.409], [8.703, 2.606, 13.514], [8.205, 2.957, 14.998], [10.045, 1.382, 19.964], [7.687, 6.457, 18.214]]}, "notes_on_the_results": {"note": "This is one small cell. Its step scatters from cell to cell by 0.6 to 1.2 V, depending on the layer, so only the mean of many is a prediction. A state's shares are as the DFT code divides it among the atoms, and another division would give other shares. In 26 of the 107 cells in the mean, cutting 3 bonds or fewer would part the two films. The other 81 have a mean shift of −0.27 ± 0.08 V."}, "run_times": ["melt and quench of 2 cells with the learned potential PET-MAD, 64 runs (174 atoms): 2,150 to 5,982 s each on 4 vCPUs (AMD EPYC, Intel Xeon).", "r²SCAN relaxation, 128 runs (174 atoms): 134 to 1,128 s each on 16 vCPUs (AMD EPYC, Intel Xeon).", "HSE06 single point (174 atoms): 727 s on 16 vCPUs (AMD EPYC)."]}